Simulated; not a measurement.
{"formula": "PbBAsS4", "space_group": "P2_1", "property": "refractive index and optical absorption", "method": {"name": "r²SCAN+rVV10 by independent particles, moved to HSE06's gap, without excitons, local fields, phonons or spin–orbit coupling", "program": "dft", "known_error": "In our tests on 54 crystals with direct gaps over 1.2 eV, it missed the refractive index measured below the gap by 3% on average, while Abbe numbers were about a quarter too high, and absorption near the edge was often only half the measured."}, "notes": ["Local fields would lower the index and the absorption most for light polarised perpendicular to its chains. If p, d or f levels of Pb form a band edge, spin–orbit coupling mixes them, which can brighten a weak or forbidden transition, though not one that parity forbids, and can shrink the spread between polarisations.", "The onsets share the error of HSE06's gap. In our tests on 56 compounds of Tl, Pb or Bi, HSE06 without spin–orbit coupling missed the measured gap by 0.5 eV on average, and was usually too wide.", "Coordinates of k are in the reciprocal axes of the conventional cell.", "The remaining notes are on the crystal's structure and ground state.", "The gap in r²SCAN+rVV10 is typically 20 to 30% too narrow, by our tests.", "With spin–orbit coupling a gap in r²SCAN+rVV10 is usually too narrow, so it needn't be nearer the real one than the gap without."], "caution": "Some of these results are doubtful; see the notes after them.", "values": {"refractive_index_at_long_wavelengths": 2.7, "electronic_permittivity": 7.27, "refractive_index_at_589_nm": 2.95, "refractive_index_at_589_nm_by_polarisation": {"perpendicular to the ab plane": 2.67, "along a": 2.9, "along b": 3.25}, "birefringence_at_long_wavelengths": 0.391, "birefringence_at_589_nm": 0.575, "abbe_number": 7.3, "onset_of_direct_absorption_at_1_per_μm_eV": 2.82, "onset_above_band_gap_eV": 0.15, "onset_of_direct_absorption_at_10_per_μm_eV": 3.1, "direct_absorption_at_589_nm_per_μm": 0, "efficiency_of_an_ideal_solar_cell_0.5_μm_thick_by_direct_absorption_percent": 6.3}, "structure": {"cell": {"a": 5.969, "b": 6.092, "c": 9.191, "beta": 108.73}, "sites": [["Pb", "2a", 0.2395, 0, 0.43], ["B", "2a", 0.3194, 0.4489, 0.8078], ["As", "2a", 0.2056, 0.9509, 0.8253], ["S", "2a", 0.056, 0.4448, 0.8598], ["S", "2a", 0.083, 0.4475, 0.4084], ["S", "2a", 0.4705, 0.2002, 0.7826], ["S", "2a", 0.4712, 0.6982, 0.7861]], "relaxed_in": "r²SCAN+rVV10", "starting_structure": "a guess, made by putting other elements into another crystal's structure, and relaxing or resizing it with learned potentials"}, "ground_state": {"method": "r²SCAN+rVV10", "program": "dft", "energy_above_hull_meV_per_atom": 12, "magnetic_order": "none"}, "notes_on_the_results": {"notes": ["Every transition is moved up by 0.48 eV, which makes the least direct gap 2.81 eV, as in HSE06. The band gap in HSE06 is 2.68 eV, and without phonons nothing is absorbed between the two.", "The transition across r²SCAN+rVV10's least direct gap, at a point near k = (0.42, 0.27, 0), is weak: its Kane energy 2|p|²/m is 0.62 eV, as a mean over polarisations. The first transition at that point whose mean Kane energy is 1 eV or more lies 0.92 eV higher.", "Some polarisation reaches 1 per μm at 2.81 eV, and at 3.09 eV all of them do, a spread of 0.28 eV. The first polarisation lies along b and the last at 45° from c, 90° apart.", "Up to 10 eV, the mean ε₂, smoothed by 0.1 eV, has peaks of 7.3 at 3.4 eV and 11 at 5.2 eV.", "Sunlight (AM1.5G) offers 4.2 mA/cm² above the band gap of 2.68 eV, of which a film 500 nm thick on a mirror, with no reflection at its front, absorbs 2.9 by direct transitions. With only the radiative loss of a perfect absorber with that gap, a film's efficiency would be 6.3%.", "Spin–orbit coupling, which is left out, narrows the least direct gap by 0.32 eV, and may move the onsets by as much. The Abbe number would be lower, with the edge so near to blue light. A solar cell's efficiency could be far from this one."]}, "run_times": {"this_property": ["HSE06 single point with band energies (14 atoms, 30 k-points, bands at 12 k-points): 45 s on 16 vCPUs (Intel Xeon).", "r²SCAN+rVV10 single point with independent-particle optics (14 atoms, 60 k-points, 116 bands, k·p interpolation between the k-points): 1.8 min on 4 vCPUs (Intel Xeon).", "r²SCAN+rVV10 single point with independent-particle optics (14 atoms, 60 k-points, 1 k-point for the optics, 24 empty bands): 58 s on 4 vCPUs (Intel Xeon).", "Together these used 23 vCPU-minutes."]}}